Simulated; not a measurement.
{"formula": "HfZrSbP", "space_group": "P6_3mc", "property": "optical response and colour of a metal", "method": {"name": "r²SCAN", "program": "dft", "known_error": "In our tests on 21 metals, its reflectance near 633 nm missed the measured one by 4 percentage points in the median, but by 19 to 28 in copper, TiN and AuAl₂, and in an earlier test by 38 in VN."}, "notes": ["The spectrum is that of independent particles, without local fields or spin–orbit coupling. The free electrons' damping isn't calculated, but taken as 0.1 eV. The transitions between bands are smeared by 0.1 eV, and their lifetimes, which would smooth peaks and dips, are left out.", "A reflectance is a flat surface's at normal incidence, and the colour is that of its mirror reflection in daylight. They and ε are means over polarisations. The film is free-standing and has that mean ε, and the sunlight is AM1.5G. The sphere is far smaller than the wavelength, and a value for a range is a mean over photon energy. The dip is the lowest clear local minimum from 390 to 750 nm, and its place is only rough.", "The lowest plasmon is taken as the first energy at which ε₁ rises through zero with an ε₂ under 2, or under 5 if that zero is sharp. The strongest peak of energy loss can lie far higher. Over 8 eV ε₁ often grazes zero, so the plasmon can be many eV wide, and another zero could have counted. Its energy hasn't been tested against measurement."], "values": {"unscreened_plasma_energy_of_free_electrons_eV": 2.55, "least_unscreened_plasma_energy_over_polarisations_eV": 2.31, "polarisation_of_plasmon_and_onset": "across c", "lowest_plasmon_eV": 18.43, "interband_onset_eV": null, "reflectance_percent": {"450 nm": 42, "550 nm": 45, "633 nm": 44, "650 nm": 45}, "permittivity_at_633_nm": {"ε1": 4.2, "ε2": 14}, "dip_in_reflectance": {"wavelength_nm": 450, "reflectance_percent": 42}, "interband_ε2": {"0.5 eV": 56, "0.75 eV": 42, "1 eV": 33, "1.25 eV": 28, "1.5 eV": 23, "2 eV": 14, "3 eV": 18, "5 eV": 8.9}, "colour_CIELAB": {"L*": 72, "a*": -1, "b*": 1, "C*": 1}, "sunlight_absorbed_by_an_opaque_piece_percent": 48, "daylight_through_a_10_nm_film_percent": 29, "width_of_hyperbolic_range_eV": 0.0, "absorption_of_a_small_sphere_in_water_um2_per_um3": {"400 to 700 nm": 12, "700 to 1350 nm": 5.8}, "mean_interband_ε2_from_800_to_2500_nm": 35}, "structure": {"cell": {"a": 3.824, "c": 13.214}, "sites": [["Hf", "2b", "1/3", "2/3", 0], ["Zr", "2b", "1/3", "2/3", 0.2946], ["Sb", "2b", "1/3", "2/3", 0.6458], ["P", "2a", 0, 0, 0.3996]], "relaxed_in": "r²SCAN", "starting_structure": "a calculated one from the Open Quantum Materials Database"}, "ground_state": {"method": "r²SCAN", "program": "dft", "energy_above_hull_meV_per_atom": 0, "magnetic_order": "none"}, "notes_on_the_results": {"notes": ["The free electrons' plasma energy is 2.55 eV (2.7 across c and 2.3 along c). The plasmon is given for light polarised across c, where the crystal conducts best. That polarisation's ε₁ first rises through zero at 0.81 eV, but with an ε₂ of 39 that is too damped to count as a plasmon. The lowest zero that is sharp, or has little loss, is the plasmon at 18.43 eV.", "Up to 8 eV, the mean ε₂ of the transitions between bands has a local peak of 19 at 3.2 eV. For light polarised across c, the ε₂ of the transitions between bands is already over 1 at 0.3 eV, the lowest energy that is looked at, so no onset is given. A clear window, in which it stays under 1 just above the plasmon, is looked for only where the plasmon lies under 5 eV.", "At 633 nm, depending on the polarisation, it reflects 42% across c and 47% along c, a contrast of 6 points by the unrounded values.", "The absorption of a small sphere of it in water has no strong, clear peak between 0.5 and 5 eV, but rises to 54 μm² per μm³ by 5 eV. The sphere's plasmon needs ε₁ near −3.5 and a small ε₂.", "From 5.45 eV to 6.13 eV, ε₁ is negative for one polarisation and positive for another, and that is the widest of several such stretches. But to count as hyperbolic it has to be larger in size than ε₂ in both, and no such range is 0.05 eV wide. Within that stretch it comes nearest at 5.92 eV, where ε is 0.66 + 8.1i across c and −0.82 + 8.1i along c."]}, "run_times": {"this_property": ["r²SCAN single point with independent-particle optics (8 atoms, 484 k-points, 129 bands, k·p interpolation between the k-points): 94 s on 4 vCPUs (AMD EPYC)."]}}